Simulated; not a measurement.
{"formula": "CrPS4", "space_group": "P-1", "property": "band gap", "method": {"name": "HSE06, without phonons or spin–orbit coupling", "program": "dft", "known_error": "In our tests on 44 magnetic insulators of 3d metals, HSE06 missed the measured gap, mostly an edge of absorption, by 0.7 eV on average, and was usually too wide."}, "notes": ["Whether the gap is direct is judged in the zone of the magnetic cell, which is twice as large as the crystal's primitive cell and folds its bands.", "HSE06 can open a false gap in a magnetic chalcogenide, pnictide or intermetallic compound of V, Cr, Fe, Co or Ni that is really a metal, or make a real gap far too wide: in one of our tests three times the measured one.", "The remaining notes are on the crystal's structure and ground state.", "r²SCAN+rVV10 can choose the wrong magnetic order, or give one to a crystal that really has none."], "structure": {"cell": {"a": 5.846, "b": 6.639, "c": 6.848, "alpha": 85.11, "beta": 80.77, "gamma": 89.89}, "sites": [["Cr", "2i", 0.2273, 0.3811, 0.1218], ["P", "2i", 0.2915, 0.7191, 0.7781], ["S", "2i", 0.0601, 0.7358, 0.5916], ["S", "2i", 0.0755, 0.7237, 0.0529], ["S", "2i", 0.4375, 0.0917, 0.247], ["S", "2i", 0.4524, 0.4377, 0.7838]], "relaxed_in": "r²SCAN+rVV10", "starting_structure": "a calculated one from the Alexandria database"}, "values": {"band_gap_eV": 2.33, "gap_type": "indirect", "least_direct_gap_eV": 2.62}, "measured": ["Measured on CrPS4 (C2): optical gap 2.0 eV (few-layer flake, absorption edge from linear fit, differential reflectance).", "Measured on CrPS4 (C2): optical gap 2.0 eV (few-layer flake, direct-type Tauc plot, charge-transfer edge, differential reflectance Tauc plot)."], "ground_state": {"method": "r²SCAN+rVV10", "program": "dft", "energy_above_hull_meV_per_atom": 48, "band_gap_eV": 1.45, "magnetic_order": "antiferromagnetic"}, "notes_on_the_results": {"notes": ["The remaining notes are on the crystal's structure and ground state.", "The crystal lies 48 meV per atom above another structure of this formula, in space group C2/m."]}, "run_times": {"this_property": ["HSE06 single point with band energies (24 atoms, 16 k-points, bands at 7 k-points, spin-polarised): 33 s on 32 vCPUs (AMD EPYC)."]}}